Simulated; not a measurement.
{"formula": "Au2SnTe3", "space_group": "Imm2", "property": "electric field gradients and quadrupole couplings", "method": {"name": "r²SCAN+rVV10", "program": "dft", "known_error": "These runs use's own PAW data, which differ from the ground state's."}, "notes": ["The gradients are for atoms at rest. Vzz is the tensor's principal value of largest size. A coupling is the size of eQVzz/h, for the isotope's tabulated quadrupole moment Q (Stone, IAEA, INDC(NDS)-0833, 2021). A site's number counts its element's sites in the structure's order.", "Spin–orbit coupling is left out, which can move the gradients at and beside Au, Sn and Te. In our tests it moved some heavy elements' by next to nothing, and Bi's in Bi₂Se₃ by over half."], "caution": "Some of these results are doubtful; see the notes after them.", "structure": {"cell": {"a": 4.593, "b": 13.388, "c": 6.247}, "sites": [["Au", "4d", 0, 0.3335, 0], ["Sn", "2a", 0, 0, 0.0354], ["Te", "2b", 0, 0.5, 0.257], ["Te", "4d", 0, 0.1751, 0.2783]], "relaxed_in": "r²SCAN+rVV10", "starting_structure": "a guess, made by putting other elements into a structure that a learned potential had relaxed, and scaling its cell"}, "values": {"sites": {"Au": {"Vzz_1e21_V_per_m2": -6.7, "asymmetry": 0.84, "Vzz_axis": "along a", "isotope": "197Au", "quadrupole_coupling_size_MHz": 88.6, "highest_NQR_line_MHz": 49.2}, "Sn": {"Vzz_1e21_V_per_m2": -7.92, "asymmetry": 0.79}, "Te1": {"Vzz_1e21_V_per_m2": -31.8, "asymmetry": 0.68}, "Te2": {"Vzz_1e21_V_per_m2": 30.6, "asymmetry": 0.14}}}, "ground_state": {"method": "r²SCAN+rVV10", "program": "dft", "energy_above_hull_meV_per_atom": 109, "magnetic_order": "none"}, "notes_on_the_results": {"notes": ["By Löwdin's projections in the DFT code, Au's d orbitals hold 9.77 electrons, and dxy + dx²−y² − (dxz + dyz)/2 − dz² is +0.02, with z along the axis of Vzz. These counts move charge from anions to cations, so they compare only between sites with like neighbours, and to about 0.03 electron. A positive imbalance makes Vzz more positive, but uneven p orbitals, which aren't counted, often outweigh it.", "The gradient at Au is less sure than the known error says. Those of linear gold(I) were 11 to 38% too small, and those of square-planar gold(III) up to 1.9 mm/s off, most of all where the measured one is near zero.", "At Sn, Te1 and Te2, a coarser mesh of k-points may change the gradient by up to a quarter, or by 0.04 × 10²¹ V/m² where it is small.", "Where the asymmetry is near 1, Vzz's sign and axis say little."]}, "run_times": {"this_property": ["r²SCAN+rVV10 single point with electric field gradients (6 atoms, 1,944 k-points): 2.4 min on 4 vCPUs (Intel Xeon).", "r²SCAN+rVV10 single point with electric field gradients on a coarser k-mesh as a check (6 atoms, 1,024 k-points): 53 s on 4 vCPUs (Intel Xeon).", "r²SCAN+rVV10 single point (6 atoms, 480 k-points): 55 s on 4 vCPUs (AMD EPYC).", "Together these used 17 vCPU-minutes."]}}